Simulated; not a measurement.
{"formula": "Cs2LiPS4", "space_group": "Fddd", "property": "orbital make-up of the electronic states", "method": {"name": "r²SCAN+rVV10, with Löwdin's projections of the states", "program": "our DFT code", "known_error": "In our tests on 61 crystals, our DFT code and VASP agreed within 0.05 eV on a centre and 1 point on a share nine times in ten, but another choice of orbitals often changes a share by 10 to 60% of itself, and typically moves a centre by 0.1 eV, or by 0.3 for an early metal's d and 0.7 for a metal's p."}, "notes": ["Our DFT code projects the states on free atoms' orbitals, made orthogonal by Löwdin's method, and our own script averages over energy, so counts and shares are approximate.", "A shell's centre is the mean energy of the middle 80% of its filled states, over all its element's atoms, and its marks are the means around their 10% and 90% points. Its count includes its share of the bonds, so a formally empty shell has one too.", "Energies are from the valence-band top, and states are counted down to −17 eV. A shell may have gaps between its marks, so its centre is a mean and needn't be a level. Weight in a distant band can pull a mark far out, and the centre too.", "The shares of the highest filled and the lowest empty state are means over any states that are degenerate with them. Those within 0.3 eV can differ, since a flatter band nearby can outweigh that state.", "The empty d shell of Cs isn't projected on, so the other atoms' shares take in part of that weight.", "These states are calculated without spin–orbit coupling, which would split Cs 5p.", "The remaining notes are on the crystal's structure and ground state.", "The gap in r²SCAN+rVV10 is typically 20 to 30% too narrow, by our tests."], "caution": "Some of these results are doubtful; see the notes after them.", "values": {"filled_shells": {"Cs 5p": {"electrons_per_atom": 6.0, "centre_eV": -7.8, "lower_mark_eV": -8.1, "upper_mark_eV": -7.5}, "P 3p": {"electrons_per_atom": 2.8, "centre_eV": null, "lower_mark_eV": null, "upper_mark_eV": -4.3}, "S 3p": {"electrons_per_atom": 4.9, "centre_eV": -1.77, "lower_mark_eV": -5.2, "upper_mark_eV": -0.3}}, "shares_within_0.3_eV_of_the_valence_band_top_percent": {"S 3p": 98, "the rest": 2}, "shares_within_0.3_eV_of_the_conduction_band_bottom_percent": {"S 3p": 43, "P 3p": 1, "the rest": 56}, "shares_of_the_highest_filled_state_percent": {"S 3p": 99, "the rest": 1}, "shares_of_the_lowest_empty_state_percent": {"S 3p": 43, "the rest": 57}}, "structure": {"origin_choice": 2, "cell": {"a": 5.8, "b": 13.316, "c": 24.214}, "sites": [["Cs", "16g", 0.125, 0.125, 0.3008], ["Li", "8a", 0.125, 0.125, 0.125], ["P", "8b", 0.125, 0.125, 0.625], ["S", "32h", 0.0822, 0.2868, 0.8264]], "relaxed_in": "r²SCAN+rVV10", "starting_structure": "a calculated one from the Alexandria database"}, "ground_state": {"method": "r²SCAN+rVV10", "program": "our DFT code", "energy_above_hull_meV_per_atom": 29, "magnetic_order": "none"}, "notes_on_the_results": {"notes": ["Part of P 3p lies far down, among the s bands, which pull its lower mark down to −12.3 eV, and can pull its centre too, which comes out at −7.31 eV, so neither is given as a value.", "The highest energy at which Cs 5p holds most of the states is −7.39 eV, with no empty range between that and the next filled states.", "The rest of the states lies in shells that aren't named, such as most elements' outer s, or in no orbital, as between the atoms. At the conduction-band bottom it is so large that the named shells are a poor description. Most metals' empty p shells aren't projected on, so their neighbours' counts and shares take in part of that weight.", "The remaining notes are on the crystal's structure and ground state.", "The crystal lies 29 meV per atom above another structure of this formula, one from our own calculations in space group C2/c."]}, "run_times": {"this_property": ["Our DFT code, r²SCAN+rVV10 single point with density of states (16 atoms, 5×5×5 k-mesh, 11×11×11 k-mesh for the density of states): 70 s on 16 vCPUs (Intel Xeon)."]}}